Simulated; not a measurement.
{"formula": "TiRhGe", "space_group": "P-62m", "property": "electric field gradients and quadrupole couplings", "method": {"name": "r²SCAN", "program": "dft", "known_error": "In our tests on 74 crystals, 83 quadrupole couplings of various elements lay typically 10% from the measured ones, and within 25% four times in five, though small ones can be far off."}, "notes": ["The gradients are for atoms at rest. Vzz is the tensor's principal value of largest size. A coupling is the size of eQVzz/h, for the isotope's tabulated quadrupole moment Q (Stone, IAEA, INDC(NDS)-0833, 2021). A site's number counts its element's sites in the structure's order."], "caution": "Some of these results are doubtful; see the notes after them.", "values": {"sites": {"Ti": {"Vzz_1e21_V_per_m2": 0.54, "asymmetry": 0.36, "Vzz_axis": "along c", "isotope": "49Ti", "quadrupole_coupling_size_MHz": 3.24, "highest_NQR_line_MHz": 0.685}, "Rh": {"Vzz_1e21_V_per_m2": -1.36, "asymmetry": 0.54}, "Ge1": {"Vzz_1e21_V_per_m2": -7.95, "asymmetry": 0.0, "isotope": "73Ge", "quadrupole_coupling_size_MHz": 37.7, "highest_NQR_line_MHz": 6.28}, "Ge2": {"Vzz_1e21_V_per_m2": -0.38, "asymmetry": 0.0, "isotope": "73Ge", "quadrupole_coupling_size_MHz": 1.79, "highest_NQR_line_MHz": 0.298}}}, "structure": {"cell": {"a": 6.415, "c": 3.805}, "sites": [["Ti", "3f", 0.4274, 0, 0], ["Rh", "3g", 0.7489, 0, 0.5], ["Ge", "1a", 0, 0, 0], ["Ge", "2d", "1/3", "2/3", 0.5]], "relaxed_in": "r²SCAN", "starting_structure": "a calculated one from the Alexandria database"}, "ground_state": {"method": "r²SCAN", "program": "dft", "energy_above_hull_meV_per_atom": 22, "magnetic_order": "none"}, "notes_on_the_results": {"notes": ["At Rh, Ge1 and Ge2, a coarser mesh of k-points may change the gradient by up to a quarter, or by 0.04 × 10²¹ V/m² where it is small.", "The remaining notes are on the crystal's structure and ground state.", "The crystal lies 22 meV per atom above another structure of this formula, one from the Materials Project in space group Ima2."]}, "run_times": {"this_property": ["r²SCAN single point with electric field gradients (9 atoms, 3,718 k-points): 22 s on 16 vCPUs (AMD EPYC).", "r²SCAN single point with electric field gradients (9 atoms, 1,700 k-points): 58 s on 4 vCPUs (Intel Xeon).", "Together these used 9.7 vCPU-minutes."]}}